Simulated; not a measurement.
{"formula": "SrAgW2O8", "space_group": "P-1", "property": "Bader charges", "method": {"name": "r²SCAN, with Bader's analysis of the density", "program": "our DFT code", "known_error": "In our tests on over 100 crystals, our DFT code's and VASP's mean charges of an element differed by 0.01 e in the median, and by about 0.3 e at most, in perchlorates, where our DFT code's match a calculation with all the electrons."}, "notes": ["Sites are numbered by element in the order of the structure's list, and are given only where an element's atoms differ by 0.05 e or more.", "A Bader charge is not an oxidation state: in a salt it's usually smaller, and in an alloy it also counts how the atoms share the space.", "Our own script averages the atoms' charges, and gives any maximum of the density on a bond between two like atoms of a non-metal or metalloid to those atoms.", "The values leave out spin–orbit coupling.", "The remaining notes are on the crystal's structure and ground state.", "r²SCAN can choose the wrong magnetic order, or give one to a crystal that really has none."], "caution": "The crystal's structure or ground state is in some doubt; see the notes after the results.", "structure": {"cell": {"a": 4.992, "b": 6.269, "c": 6.239, "alpha": 68.28, "beta": 89.06, "gamma": 69.02}, "sites": [["Ag", "1a", 0, 0, 0], ["Sr", "1f", 0.5, 0, 0.5], ["W", "2i", 0.2526, 0.4841, 0.831], ["O", "2i", 0.1312, 0.3187, 0.1751], ["O", "2i", 0.2343, 0.2253, 0.7769], ["O", "2i", 0.2946, 0.6813, 0.5599], ["O", "2i", 0.3541, 0.6919, -0.0003]], "relaxed_in": "r²SCAN", "starting_structure": "a calculated one from the Alexandria database"}, "values": {"mean_charges_e": {"Ag": 1.07, "Sr": 1.71, "W": 3.08, "O": -1.12}, "charges_of_unlike_sites_e": {"O1": -1.21, "O2": -1.07, "O3": -1.05, "O4": -1.14}, "mean_basin_volumes_Å3": {"Ag": 17.3, "Sr": 17.3, "W": 9.2, "O": 14.4}}, "ground_state": {"method": "r²SCAN", "program": "our DFT code", "energy_above_hull_meV_per_atom": 41, "magnetic_order": "antiferromagnetic"}, "notes_on_the_results": {"notes": ["The remaining notes are on the crystal's structure and ground state.", "Without a U, the gap in r²SCAN of a compound with moments on an open d shell can be several times too narrow."]}, "run_times": {"this_property": ["Our DFT code, r²SCAN single point with Bader charges (24 atoms, 315 k-points, spin-polarised): 2.7 min on 16 vCPUs (AMD EPYC)."]}}